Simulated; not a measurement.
{"formula": "Ti5TaRu4", "space_group": "P4/mmm", "property": "orbital make-up of the electronic states", "method": {"name": "r²SCAN, with Löwdin's projections of the states", "program": "our DFT code", "known_error": "In our tests on 61 crystals, our DFT code and VASP agreed within 0.05 eV on a centre and 1 point on a share nine times in ten, but another choice of orbitals often changes a share by 10 to 60% of itself, and typically moves a centre by 0.1 eV, or by 0.3 for an early metal's d and 0.7 for a metal's p."}, "notes": ["Our DFT code projects the states on free atoms' orbitals, made orthogonal by Löwdin's method, and our own script averages over energy, so counts and shares are approximate.", "A shell's centre is the mean energy of the middle 80% of its filled states, over all its element's atoms, and its marks are the means around their 10% and 90% points. Its count includes its share of the bonds, so a formally empty shell has one too.", "Energies are from the Fermi level, and states are counted down to −12 eV, or −17 for Ti 3d and Ta 5d. A shell may have gaps between its marks, so its centre is a mean and needn't be a level. Weight in a distant band can pull a mark far out, and the centre too.", "Densities of states are of both spins, and are converged to about 5%, except beside narrow peaks and in dips. Those at the Fermi level are averaged over about 0.1 eV, so beside a steep edge they take in its tail.", "The rest of the states lies in shells that aren't named, such as most elements' outer s, or in no orbital, as between the atoms. Most metals' empty p shells aren't projected on, so their neighbours' counts and shares take in part of that weight.", "These states are calculated without spin–orbit coupling, which would split Ta 5d."], "values": {"filled_shells": {"Ti 3d": {"electrons_per_atom": 2.8, "centre_eV": -2.37, "lower_mark_eV": -4.3, "upper_mark_eV": -0.6}, "Ta 5d": {"electrons_per_atom": 4.1, "centre_eV": -1.79, "lower_mark_eV": -3.6, "upper_mark_eV": -0.5}, "Ru 4d": {"electrons_per_atom": 7.4, "centre_eV": -2.93, "lower_mark_eV": -4.4, "upper_mark_eV": -1.5}}, "states_at_the_fermi_level_per_eV_per_atom": 0.48, "mean_states_per_eV_per_atom_in_ranges_from_the_fermi_level": {"−1.5 to 0 eV": 0.74, "−0.3 to 0 eV": 0.45, "0 to 0.3 eV": 0.43, "0 to 1.5 eV": 1.04}, "shares_at_the_fermi_level_percent": {"Ti 3d": 52, "Ta 5d": 15, "Ru 4d": 11, "the rest": 21}, "states_at_the_fermi_level_per_eV_per_atom_of_its_element": {"Ti 3d": 0.51, "Ta 5d": 0.72, "Ru 4d": 0.14}}, "structure": {"cell": {"a": 3.07, "c": 15.913}, "sites": [["Ti", "1a", 0, 0, 0], ["Ti", "2g", 0, 0, 0.1928], ["Ti", "2g", 0, 0, 0.3843], ["Ta", "1d", 0.5, 0.5, 0.5], ["Ru", "2h", 0.5, 0.5, 0.0963], ["Ru", "2h", 0.5, 0.5, 0.289]], "relaxed_in": "r²SCAN", "starting_structure": "a calculated one from the Alexandria database"}, "ground_state": {"method": "r²SCAN", "program": "our DFT code", "energy_above_hull_meV_per_atom": 16, "magnetic_order": "none"}, "notes_on_the_results": {"notes": ["Within 1.5 eV of the Fermi level the density of states, per eV and atom and averaged over about 0.1 eV, is highest (2.12) at +1.20 eV. Within 1.5 eV of the Fermi level it is lowest (0.37) at +0.35 eV."]}, "run_times": {"this_property": ["Our DFT code, r²SCAN single point with density of states (10 atoms, 432 k-points, 2,205-point k-mesh for the density of states): 17 s on 16 vCPUs (AMD EPYC)."]}}